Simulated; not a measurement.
{"formula": "SiSe2", "space_group": "I-42d", "property": "relaxed structure and formation energy", "method": {"name": "r²SCAN+rVV10", "program": "dft", "known_error": "On compounds with a large volume per atom in our tests, it missed measured formation enthalpies by 0.06 eV per atom and volumes by 1.7% on average. Its competing phases and elements may have used any of our builds. Put on one zero, their energies agreed within 0.13 meV per atom in nine of ten, but about one magnetic run in fifty ended in another state."}, "notes": ["A learned potential took the relaxation's first steps, and DFT finished it. No distortion of lower symmetry was looked for, except any that an order of spins or orbitals brings, so the crystal may be unstable against one.", "The hull is built from a list of measured and predicted phases of these elements, in the same method. Most of those were relaxed by a learned potential and then loosely by DFT, which in a few left the potential's cell as it was.", "The formation energy is relative to diamond Si and trigonal Se.", "The list of phases keeps few compounds that are far from stable, so others may well be bound, and the lowest mixture would then be lower.", "The gap in r²SCAN+rVV10 is typically 20 to 30% too narrow, by our tests."], "structure": {"cell": {"a": 5.784, "c": 9.17}, "sites": [["Si", "4a", 0, 0, 0], ["Se", "8d", 0.2334, 0.25, 0.125]], "relaxed_in": "r²SCAN+rVV10", "before_relaxation": {"source": "a calculated one from the Alexandria database", "space_group": "I-42d", "cell": {"a": 5.968, "c": 9.217}, "sites": [["Si", "4a", 0, 0, 0], ["Se", "8d", 0.2244, 0.25, 0.125]]}}, "values": {"formation_energy_eV_per_atom": -0.5, "energy_above_hull_meV_per_atom": 0, "cohesive_energy_eV_per_atom": 3.91, "band_gap_eV": 2.74, "gap_is_direct": false, "least_direct_gap_eV": 2.81, "density_g_per_cm3": 4.03, "volume_Å3_per_atom": 25.57, "magnetic_order": "none", "dimensions_of_bonding": 3, "is_polar": false, "nearest_neighbours_Å": {"Si–Se": 2.29}, "neighbours": {"Si": "4 Se at 2.29 Å [SiSe₄ tetrahedron, angles 105 to 120°]", "Se": "2 Si at 2.29 Å (108° apart)"}, "shortest_distances_of_other_pairs_Å": {"Si–Si": 3.69}, "lowest_mixture_of_other_formulas": [{"formula": "Se", "share_of_atoms": 0.667}, {"formula": "Si", "share_of_atoms": 0.333}], "energy_above_that_mixture_meV_per_atom": -500}, "measured": ["Measured on SiSe2 (phase not stated): band gap 2.4 eV.", "Measured on SiSe2 (phase not stated): cohesive energy 3.61 eV per atom (heats of formation).", "Measured on SiSe2 (phase not stated): density 3.665 g/cm³.", "Measured on SiSe2 (Ibam): density 3.65 g/cm³.", "Measured on SiSe2 (Ibam): formation enthalpy -180 kJ/mol, or -0.61 eV/atom (298 K, thermochemical tables).", "Measured on SiSe2 (Ibam): formation enthalpy -180 kJ/mol (298 K, thermochemical tables).", "Measured on SiSe2 (Ibam): volume 28.25 Å³/atom (diffraction).", "Measured on SiSe2 (Ibam): volume 28.28 Å³/atom (diffraction)."], "notes_on_the_results": {"notes": ["Through its 4 Se, Si shares corners with 4 Si (Si–Se–Si 108°).", "Another structure of this formula, one built by analogy with a form of SiS₂, in space group P2_1/c, whose strongest bonds, judged by their lengths, form layers, lies 4 meV per atom below the crystal, which counts as a tie, and its volume is about 4% larger.", "Another structure of this formula, a measured one (COD 2107125) in space group Ibam, whose strongest bonds, judged by their lengths, form chains, lies 11 meV per atom above the crystal.", "The relaxed crystal is itself among the listed phases, one built by analogy with a form of GeSe₂.", "No moments survive from a start with parallel spins.", "The band gap is indirect, from a point near k = (0.62, 0, 0) to a point near k = (0.14, 0, 1). At their nearest, the two edges' k-points lie 0.26 Å⁻¹ apart. The least direct gap lies at Γ. Here k is in the reciprocal axes of the conventional cell."]}, "run_times": {"relaxation_and_ground_state": ["The learned potential PET-MAD, first guess at the structure, which DFT may not use (6 atoms): 20 s on 4 vCPUs (AMD EPYC).", "r²SCAN+rVV10 single point, 2 runs (6 atoms): 9 s (75 k-points, spin-polarised) and 10 s (245 k-points) on 4 vCPUs (AMD EPYC).", "r²SCAN+rVV10 relaxation (6 atoms, 75 k-points, 6 steps): 11 s on 4 vCPUs (AMD EPYC).", "r²SCAN+rVV10 single point with band energies, 3 runs (6 atoms, 75 k-points): from 7 s (bands at 6 k-points) to 13 s (bands at 60 k-points) on 4 vCPUs (AMD EPYC), summing to 28 s.", "Together these used 5.2 vCPU-minutes."]}}